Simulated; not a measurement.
{"formula": "BaCa2Rh", "space_group": "Cmcm", "property": "plasma frequency and Fermi velocity", "method": {"name": "r²SCAN", "program": "The DFT code and BoltzTraP2 26.3.1", "known_error": "In our tests on 28 metals, its plasma frequencies missed the measured ones by 13% in the median and were mostly too high, most of all in the magnets Fe and FeSn, at 1.7 and 2.6 times the measured."}, "notes": ["BoltzTraP2 interpolated the bands from 344 irreducible k-points. The sums over the Fermi surface are at 300 K, without spin–orbit coupling. The plasma frequency is Drude's, unscreened. All electrons are taken to have one mean free path λ, which isn't calculated. Correlations that make electrons heavier are left out."], "structure": {"cell": {"a": 4.163, "b": 13.421, "c": 9.795}, "sites": [["Ba", "4c", 0, 0.0816, 0.25], ["Ca", "8f", 0, 0.3409, 0.0749], ["Rh", "4c", 0, 0.7488, 0.25]], "relaxed_in": "r²SCAN", "starting_structure": "a calculated one from the Alexandria database"}, "values": {"plasma_frequency_eV": 2.76, "rms_fermi_velocity_1e5_m_per_s": 4.17, "resistivity_times_mean_free_path_1e-16_ohm_m2": 27.8, "lowest_plasma_frequency_eV": 2.58, "highest_plasma_frequency_eV": 2.86, "resistivity_times_mean_free_path_along_best_axis_1e-16_ohm_m2": 26.0, "resistivity_times_mean_free_path_along_worst_axis_1e-16_ohm_m2": 31.9}, "ground_state": {"method": "r²SCAN", "program": "dft", "energy_above_hull_meV_per_atom": 43, "magnetic_order": "none"}, "notes_on_the_results": {"notes": ["The plasma frequency is 2.86 eV along a, 2.84 along b and 2.58 along c, with a root mean square of 2.76. On their own k-mesh, these sums have 0.57 states per eV and atom at the Fermi level.", "The resistivity times λ is 26.0 × 10⁻¹⁶ Ω m² along a, 26.3 along b and 31.9 along c, with a harmonic mean of 27.8."]}, "run_times": {"this_property": ["r²SCAN single point with band energies (8 atoms, 160 k-points, bands at 66 k-points): 18 s on 4 vCPUs (AMD EPYC).", "r²SCAN single point with band energies, 4 runs (8 atoms, 160 k-points): from 10 s (bands at 144 k-points) to 17 s (bands at 320 k-points) on 16 vCPUs (AMD EPYC), summing to 56 s.", "BoltzTraP2, band interpolation and Boltzmann transport, 3 runs (8 atoms, 6 bands): from 2 s (66 irreducible k-points) to 3 s (344 irreducible k-points) on 4 vCPUs (Intel Xeon), summing to 7 s.", "Together these used 17 vCPU-minutes."]}}